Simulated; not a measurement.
{"formula": "ScMgTi", "space_group": "P4/nmm", "property": "magnetic moments under pressure", "method": {"name": "r²SCAN, from cells of slightly less and more volume with the shape and atoms relaxed, at 0 K", "program": "dft", "known_error": "In our tests of r²SCAN on three strongly magnetic metals, the net moment's fall with pressure was within 12% of the measured one in two of them, but three times too small in YFe₂, and in 29 crystals whose d ln m/d ln V was 1 or more, another meta-GGA found no magnetic order in half, and typically differed by a factor of two in the rest."}, "notes": ["The remaining notes are on the crystal's structure and ground state.", "r²SCAN can give a metal moments that are too large, or that the real one lacks, and can choose the wrong order."], "caution": "The crystal's structure or ground state is in some doubt; see the notes after the results.", "values": {"log_moment_slope_with_log_volume": 1.97, "hydrostatic_bulk_modulus_GPa": 56.5}, "structure": {"origin_choice": 2, "cell": {"a": 3.158, "c": 12.915}, "sites": [["Sc", "2c", 0.25, 0.25, 0.2324], ["Mg", "2c", 0.25, 0.25, 0.5847], ["Ti", "2c", 0.25, 0.25, 0.9275]], "relaxed_in": "r²SCAN", "starting_structure": "a calculated one from the Alexandria database"}, "ground_state": {"method": "r²SCAN", "program": "dft", "energy_above_hull_meV_per_atom": 54, "magnetic_order": "antiferromagnetic"}, "notes_on_the_results": {"notes": ["With 2% less and more volume (steps of 0.02 in ln V), and the shape and atoms relaxed, in the same magnetic order, the pressure changes by +1.17 and −1.08 GPa, which is a bulk modulus of 56.5 GPa. Each 1% of volume changes a by 0.40% and c by 0.20%.", "The integral of the spin density's size, which is 0.48 μB per atom, changes by −3.97% when squeezed and by +3.91% when stretched, so d ln m/d ln V is 1.97.", "The remaining notes are on the crystal's structure and ground state.", "In its magnetic order, a distortion strains the crystal by up to 0.8%, which is averaged out in the structure that is given."]}, "run_times": {"this_property": ["r²SCAN relaxation in a fixed cell, 8 runs (12 atoms, 378 k-points, spin-polarised): from 17 s (3 steps) to 55 s (4 steps) on 16 vCPUs, summing to 4.6 min."]}}